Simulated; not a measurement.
{"formula": "Ca2GaTaO6", "space_group": "C2/m", "property": "band gap under pressure", "method": {"name": "r²SCAN, from cells of slightly less and more volume with the shape and atoms relaxed, at 0 K", "program": "dft", "known_error": "In our tests of r²SCAN on nine mostly stiff crystals without moments, the gap's dE/d ln V was on average 1.0 eV from the measured one and its dE/dP 7 meV per GPa, though a soft crystal's error per GPa can be many times that."}, "notes": ["The slopes leave out spin–orbit coupling, which can change them.", "The remaining notes are on the crystal's structure and ground state.", "In a wide-gap oxide of Ti, V, Nb, Ta, Mo or W, the gap in r²SCAN is typically 0 to 15% below the measured edge of absorption, by our tests."], "structure": {"cell": {"a": 9.424, "b": 5.478, "c": 5.473, "beta": 125.26}, "sites": [["Ca", "4i", 0.251, 0, 0.7656], ["Ga", "2a", 0, 0, 0], ["Ta", "2d", 0, 0.5, 0.5], ["O", "4i", 0.2507, 0, 0.341], ["O", "8j", 0.049, 0.2492, 0.7993]], "relaxed_in": "r²SCAN", "starting_structure": "a calculated one, made by putting other elements into a structure from the Materials Project or the Crystallography Open Database and relaxing it with the learned potential PET-OMat"}, "values": {"gap_slope_with_pressure_meV_per_GPa": 27.3, "gap_slope_with_log_volume_eV": -5.08, "least_direct_gap_slope_with_log_volume_eV": -5.08, "hydrostatic_bulk_modulus_GPa": 186}, "ground_state": {"method": "r²SCAN", "program": "dft", "energy_above_hull_meV_per_atom": 15, "band_gap_eV": 4.62, "band_gap_with_spin_orbit_eV": 4.59, "magnetic_order": "none"}, "notes_on_the_results": {"notes": ["With 2% less and more volume (steps of 0.02 in ln V), and the shape and atoms relaxed, the pressure changes by +3.87 and −3.55 GPa, which is a bulk modulus of 186 GPa. Each 1% of volume changes a by 0.35%, b by 0.36% and c by 0.25%, and the angles too.", "The r²SCAN gap changes by +98 meV when squeezed and by −105 meV when stretched, so dE/d ln V is −5.08 eV and dE/dP is 27.3 meV per GPa.", "The gap stays direct, so the least direct gap has nearly the same slope.", "The remaining notes are on the crystal's structure and ground state.", "The crystal lies 15 meV per atom above another structure of this formula, one from our own calculations in space group P2_1/c."]}, "run_times": {"this_property": ["r²SCAN relaxation in a fixed cell, 7 runs (10 atoms, 7×7×7 k-mesh): from 6 s (1 step) to 15 s (4 steps) on 16 vCPUs (Intel Xeon), summing to 82 s.", "r²SCAN single point with band energies, 3 runs (10 atoms, 72 k-points): from 14 s (bands at 67 k-points) to 15 s (bands at 81 k-points) on 4 vCPUs (Intel Xeon), summing to 44 s.", "Together these used 25 vCPU-minutes."]}}